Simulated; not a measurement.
{"formula": "FeNiRh", "space_group": "I4mm", "property": "magnetocrystalline anisotropy and orbital moments", "method": {"name": "r²SCAN with spin–orbit coupling, in the projected form, by second variation, summed by tetrahedra", "program": "dft", "known_error": "On 20 ferromagnetic metals in our tests, given their measured structures and orders, it had the measured easy direction for 16 and the anisotropy constant within a factor of two for 10, but another order can reverse its sign. r²SCAN has no unique form for spins that can tilt. On 60 random magnets with small cells, in the DFT code but with smearing, older PAW data and coarser k-meshes, the spin–orbit part in its multicollinear form, which we trust less, differed from the projected form's by a median of 21%, and had the other sign for 6. In the projected form, second variation came within 10% of self-consistent runs for 56 of the 58 of those that had both."}, "notes": ["The anisotropy field is 2K/M, the magnetic hardness is √(K/μ₀M²), and the bound on the energy product is for a coercivity as large as that field.", "The anisotropy is for 0 K, and includes the dipolar energy. We haven't tested the orbital moments against measurements.", "The remaining notes are on the crystal's structure and ground state.", "r²SCAN puts the magnetic metals Cr, Fe and Co too low in energy beside many of their compounds, so one that has been made can seem unstable, most of all where that element is among its competing phases.", "r²SCAN can give a metal moments that are too large, or that the real one lacks, and can choose the wrong order."], "caution": "The crystal's structure or ground state is in some doubt; see the notes after the results.", "structure": {"cell": {"a": 2.905, "c": 8.872}, "sites": [["Fe", "2a", 0, 0, 0], ["Ni", "2a", 0, 0, 0.3521], ["Rh", "2a", 0, 0, 0.6663]], "relaxed_in": "r²SCAN", "starting_structure": "a calculated one from the Alexandria database"}, "values": {"anisotropy_constant_MJ_per_m3": 1.43, "anisotropy_energy_meV_per_magnetic_atom": 0.17, "easy_axis": "c", "direction_is_clear_of_the_k_point_error": true, "anisotropy_field_T": 2.3, "magnetic_hardness_parameter": 0.86, "bound_on_the_energy_product_kJ_per_m3": 480, "spin_magnetisation_T": 1.55, "orbital_moments_μB": {"spins along c": {"Fe": 0.057, "Ni": 0.084, "Rh": 0.06}, "spins along a": {"Fe": 0.052, "Ni": 0.061, "Rh": 0.066}}}, "ground_state": {"method": "r²SCAN", "program": "dft", "energy_above_hull_meV_per_atom": 98, "magnetic_order": "ferromagnetic"}, "notes_on_the_results": {"notes": ["Spin–orbit coupling is added to the collinear state by second variation. In r²SCAN the spin moments within atomic spheres are Fe 3.26, Ni 1.01, Rh 0.89 μB. The magnetic atoms are taken to be those of Fe and Ni.", "The easy axis is c. Spins at right angles to it, along a, cost 0.167 meV per magnetic atom more, so K = 1.43 MJ/m³, to within about 0.09 from the k-points and how they are summed.", "In meV per magnetic atom, the energy along a less that along c is made of +0.179 from spin–orbit coupling in second variation with smearing, +0.007 from removing the smearing and −0.019 from the dipolar fields between the atoms (without a sample's shape). Half the change in each element's spin–orbit energy is Fe +0.055, Ni +0.090, Rh +0.024. That splits what two elements cause together equally between them, and would add up to the first part if second order were exact.", "Orbital moments are means over a site's atoms, projected on orthogonalised (Löwdin) atomic orbitals, in second variation, and positive where parallel to the atom's spin.", "The dipolar part is summed over the spin density of the run without spin–orbit coupling. It leaves out each atom's field on itself, taking an atom to be all the points that lie nearest to it. With touching spheres as the atoms, it would be −0.018 meV per magnetic atom, in place of −0.019.", "In its projected form, r²SCAN sees the spin density only along the direction that is being tested, so a tilt of the spins away from that direction has no exchange field.", "The finest k-mesh has 9,000 points. The directions' energies are summed on it by tetrahedra, which have no smearing but converge more slowly with the k-mesh. The density, the spin and orbital moments and the elements' shares have a Gaussian smearing of 0.1 eV. The PAW data and the cutoff, of 561 eV, are the defaults of the DFT code.", "The remaining notes are on the crystal's structure and ground state.", "The crystal's relaxation moved far from the starting structure.", "The ground state leaves out spin–orbit coupling, which is strong on Rh, and can change or remove the moments, and with them the order and any gap."]}, "run_times": {"this_property": ["r²SCAN single point (3 atoms, 1,125 k-points, spin-polarised): 19 s on 4 vCPUs (Intel Xeon).", "NumPy and SciPy, dipolar sum over the spin density: 1 s on 4 vCPUs (Intel Xeon).", "r²SCAN single point with force-theorem magnetic anisotropy, continued from the converged state (3 atoms, 1,125 k-points, 9,000-point k-mesh for the non-self-consistent bands, spin-polarised): 1.7 min on 4 vCPUs (Intel Xeon).", "Together these used 8.0 vCPU-minutes."]}}